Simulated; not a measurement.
{"formula": "Si7C", "space_group": "P-43m", "property": "effective masses", "method": {"name": "HSE06 with spin–orbit coupling and without phonons, as the bare bands' conductivity masses, averaged over each edge's carriers at 300 K", "program": "dft"}, "caution": "Some of these results are doubtful; see the notes after them.", "structure": {"cell": {"a": 5.172}, "sites": [["Si", "3c", 0, 0.5, 0.5], ["Si", "4e", 0.2249, 0.2249, 0.2249], ["C", "1a", 0, 0, 0]], "relaxed_in": "r²SCAN", "starting_structure": "an ordered model of a disordered alloy, made by putting other elements into a structure from the Materials Project or the Crystallography Open Database and relaxing it with the learned potential PET-OMat"}, "values": {"electron_mass_mₑ": 0.23, "electron_density_of_states_mass_mₑ": 0.22, "effective_density_of_conduction_states_at_300_K_per_cm3": 2.6e+18, "hole_mass_mₑ": 0.38, "hole_density_of_states_mass_mₑ": 0.69, "effective_density_of_valence_states_at_300_K_per_cm3": 1.4e+19}, "ground_state": {"method": "r²SCAN", "program": "dft", "energy_above_hull_meV_per_atom": 261, "magnetic_order": "none"}, "notes_on_the_results": {"notes": ["Electrons at 300 K, from the DFT code's levels in HSE06, with spin–orbit coupling. The sums are on a k-mesh of 39,304 points, which is filled where there are carriers. HSE06's levels were found at 23 distinct points, and give a gap of 0.19 eV. The electrons lie in one valley at R.", "Over all their valleys, the conductivity mass is 0.23 mₑ in all directions. The density-of-states mass is 0.22 mₑ, and so the complexity factor is 1.0, which is that mass over the conductivity mass's harmonic mean in all three directions, both unrounded, to the power 3/2. Among the calculated states within 0.1 eV of the edge, the next band lies at least 2.84 eV higher at the same wavevector.", "The least direct gap is only 0.55 eV. Light masses often go nearly as that gap, and then share HSE06's error in it. Their mean at 300 K can be well above the mass at the edge itself.", "Holes at 300 K, from the DFT code's levels in HSE06, with spin–orbit coupling. The sums are on a k-mesh of 85,184 points, which is filled where there are carriers. HSE06's levels were found at 129 distinct points, and give a gap of 0.19 eV. The holes lie in one valley at Γ.", "Over all their valleys, the conductivity mass is 0.38 mₑ in all directions. The density-of-states mass is 0.69 mₑ, and so the complexity factor is 2.4, which is that mass over the conductivity mass's harmonic mean in all three directions, both unrounded, to the power 3/2. Somewhere among the calculated states within 0.1 eV of the edge, the band meets the next.", "These values aren't quite converged: between two k-meshes the masses differ by up to 8%, and the complexity factors by up to 4%."], "on_the_method": {"known_error": "We have no test on so narrow a gap, and in our tests on 15 crystals without moments and with gaps over 1 eV, HSE06's electron masses were typically 10% from the measured ones, while holes' are less sure."}}, "run_times": {"this_property": ["HSE06 single point with band energies, 2 runs (8 atoms, 108 k-points): 8 s (bands at 1 k-point) and 11 s (bands at 2 k-points) on 16 vCPUs (AMD EPYC).", "r²SCAN single point with band energies, 2 runs (8 atoms, 54 k-points, bands at 18 k-points): 4 s each on 4 vCPUs (AMD EPYC).", "HSE06+SOC single point with band energies, 21 runs (8 atoms, 108 k-points): from 64 s (bands at 2 k-points) to 2.5 min (bands at 29 k-points) on 16 vCPUs (AMD EPYC), summing to 33 min.", "Together these used 8.8 vCPU-hours."]}}